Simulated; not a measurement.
{"material": "amorphous SiO₂/largely crystalline HfO₂ with an oxide layer of 50% Nd and 50% U, at 3.6×10¹⁴ cations/cm²", "family": "thinner and thicker dipole layers between amorphous silica and largely crystalline hafnia", "design": {"dopant": "U", "codopant": "Nd", "share": 50, "cations": 4}, "added_cations_1e14_per_cm2": {"Nd": 1.81, "U": 1.81}, "method": "Learned potentials made this structure. NEP89 quenched the two films, and PET-MAD relaxed them, and then, with every mass set to 25 u, melted the middle of the stack at 5000 K, held it at 3200 K for 4.5 ps, cooled it to 1400 K in 9 ps and then to 100 K, and relaxed it. r²SCAN in our DFT code at 500 eV (PAW, Γ point, dipole correction) then relaxed it for up to 12 steps, towards 0.12 eV/Å. Atoms tagged 0 stayed where the potentials put them, and those tagged 2 moved as one body. The undoped stacks' and crystalline oxides' values were calculated beforehand in our DFT code, with the same PAW files. A threshold shift is the vacuum step of a blank, which is the same stack with a layer of HfO₂, less this stack's. The learned potential is poor for open 4f shells, so it melted La in place of Nd, and only the DFT relaxation tells the two apart. There Nd is trivalent, with its 4f electrons held in the core, so their levels are left out of the gap. The blank's layer has as many cations as this one. What HSE06 adds to the blank is taken from a blank with eight. No cell was tested for whether bonds still join the silica to the hafnia.", "check_against_measurements": "At this dose the method failed its check. With La, Al and Y, mean shifts from the blank were 0.165 V off, where predicting no shift gives 0.166, though the three came out in the measured order. From the stack with no layer, which wasn't the check's zero, they were 0.05 V off. The measured values were interpolated or scaled from other doses, and the other elements and quantities are unchecked at this one. No measured shift was compared for Nd. No measured shift was compared for U.", "limits": "There is no silicon channel, gate metal or fixed charge, and the layer was put at the interface by hand. The potentials have no explicit long-range electrostatics. PET-MAD's energies favour large dipoles more than r²SCAN's do, so it probably exaggerates differences between layers. The slab's free faces can set its gap. The melt's height is fixed by an assumed volume for each oxide, which the added thickness mostly repeats.", "note": "This is one small glass. Its step scatters from glass to glass by 0.6 to 1.2 V, depending on the layer, so only the mean of many is a prediction. A state's shares are as our DFT code divides it among the atoms, and another division would give other shares.", "caution": "Some of these results are doubtful; see the notes after them.", "zero_of_the_shifts": "The blank only adds HfO₂ to HfO₂, which should shift nothing, yet its vacuum step lies 0.21 ± 0.05 V from that of the stack with no layer, for an unknown cause. So the zero of these shifts is unsure by about that much, and those from the blank were mostly more negative than the measured ones.", "threshold_shift_of_all_cells_V": {"mean": -0.228, "standard_error": 0.063, "cells": 125, "mean_from_the_stack_with_no_layer": -0.016}, "r2SCAN": {"vacuum_step_hafnia_less_silica_eV": -0.599, "slab_gap_eV": 2.078, "highest_filled_state_shares": {"Si": 0.01, "O": 0.81, "Hf": 0.01, "Nd": 0.0, "U": 0.17}, "lowest_empty_state_shares": {"Si": 0.0, "O": 0.08, "Hf": 0.0, "Nd": 0.0, "U": 0.91}, "threshold_shift_V": 0.1, "largest_force_left_eV_per_angstrom": 0.082, "dopants": {"Nd": {"effective_coordination_number": 6.44, "oxygen_bond_angstrom": 2.455, "share_of_its_oxygens_on_Si": 0.33, "share_of_its_oxygens_on_Hf": 0.73}, "U": {"effective_coordination_number": 4.17, "oxygen_bond_angstrom": 1.967, "share_of_its_oxygens_on_Si": 0.12, "share_of_its_oxygens_on_Hf": 0.5}}, "Si_O_Si_bridges": 41, "oxygens_on_one_Si": 14, "O_O_bonds": 0}, "structure_from_the_learned_potentials": {"cell_angstrom": [10.5, 10.5, 29.0], "elements": "Si O O Si Si Si Si O O Si Si O Si O O O O O O Si O O Si O O O O Si O Si O Si O O O O O O Si O O O Si O Si O Si Si O Si O Si Si O O Si O O O O O O O Si O Si O O O O O O O O O O Hf O O O O O O Hf Hf O Hf Hf Hf Hf O Hf O O Hf Hf Hf O O O O O O Hf Hf O O O O O O O Hf O O Hf O O O O O Hf O Hf O O O O O O O Hf O Hf O Hf Hf O O O Hf O Hf Hf O O Nd O O O O U O O O Nd U", "tags": "1110011111001010100011011001101010001010101110000111001010011011011101011112112112111111121112112111212211211121221112212111221212211211211122111111111111111", "positions_angstrom": [[0.734, 0.001, 10.699], [5.205, 5.144, 10.314], [6.232, 7.396, 11.898], [3.596, 3.694, 6.41], [5.059, 10.08, 8.23], [6.405, 8.2, 16.865], [4.335, 6.29, 14.043], [10.227, 0.699, 14.492], [2.82, 3.93, 17.334], [2.043, 6.136, 12.257], [6.963, 6.134, 7.997], [6.933, 4.547, 8.288], [0.206, 8.33, 12.819], [4.485, 0.013, 5.019], [3.794, 1.384, 16.564], [4.47, 0.942, 7.533], [1.182, 1.529, 10.998], [0.477, 1.61, 7.677], [4.698, 9.013, 7.082], [1.615, 8.083, 6.868], [3.895, 9.0, 12.164], [10.313, 5.884, 9.112], [4.222, 6.594, 6.362], [10.22, 4.364, 11.185], [8.055, 3.306, 10.453], [10.227, 4.294, 7.019], [6.672, 10.283, 8.396], [3.569, 9.923, 10.898], [2.384, 2.807, 12.878], [5.058, 1.201, 6.016], [8.648, 3.289, 13.033], [3.952, 9.093, 5.618], [10.121, 10.473, 9.538], [4.401, 7.62, 5.082], [2.312, 8.982, 5.659], [0.42, 6.954, 6.796], [1.212, 5.485, 13.484], [8.428, 6.353, 7.294], [4.523, 3.797, 9.55], [5.656, 6.439, 7.105], [3.608, 6.003, 12.632], [4.059, 3.789, 7.957], [2.655, 2.177, 11.46], [3.325, 3.261, 10.468], [7.165, 3.2, 9.154], [4.502, 2.638, 5.566], [7.608, 0.792, 7.497], [0.862, 3.185, 7.494], [8.03, 2.126, 8.369], [6.407, 6.19, 10.843], [0.105, 6.941, 16.688], [0.702, 4.842, 9.984], [9.959, 5.845, 7.535], [2.048, 3.235, 6.394], [1.516, 7.68, 12.145], [10.395, 0.1, 7.93], [6.941, 6.857, 9.444], [1.39, 3.783, 8.92], [3.802, 5.15, 5.761], [4.521, 9.616, 9.652], [2.059, 9.669, 10.344], [8.996, 0.065, 7.068], [0.018, 9.79, 12.037], [3.829, 9.274, 13.752], [0.916, 9.347, 7.669], [8.684, 4.127, 11.65], [5.7, 2.675, 9.569], [7.645, 5.416, 11.715], [6.688, 1.162, 6.181], [1.909, 5.558, 10.759], [2.917, 7.122, 7.277], [9.496, 7.258, 12.835], [3.317, 10.317, 19.689], [0.943, 1.013, 19.335], [10.266, 5.979, 18.96], [6.704, 0.278, 23.981], [10.376, 6.215, 14.81], [5.896, 5.902, 14.014], [8.634, 6.054, 22.341], [1.245, 3.819, 19.385], [3.952, 7.822, 14.472], [9.898, 4.013, 21.599], [4.434, 5.209, 19.308], [9.904, 1.1, 17.836], [6.882, 10.209, 19.275], [6.176, 4.923, 17.32], [2.718, 1.185, 18.241], [6.309, 6.217, 19.12], [0.154, 2.469, 20.667], [5.231, 5.854, 22.85], [6.253, 9.81, 17.338], [5.484, 2.359, 21.046], [6.497, 8.373, 19.976], [3.544, 9.445, 22.809], [2.72, 8.375, 18.76], [10.282, 5.942, 21.003], [7.57, 7.632, 21.634], [3.782, 2.368, 19.78], [2.555, 10.119, 14.279], [7.653, 7.545, 17.757], [6.616, 4.855, 23.824], [5.107, 7.403, 17.553], [0.336, 7.555, 22.105], [5.464, 9.896, 22.79], [1.1, 10.017, 15.655], [9.075, 7.65, 20.224], [7.378, 2.72, 21.891], [8.158, 9.363, 13.528], [6.454, 1.821, 19.252], [0.822, 8.552, 19.319], [1.956, 2.517, 21.725], [0.488, 4.538, 15.869], [2.708, 0.589, 21.553], [6.029, 7.924, 22.961], [3.45, 7.728, 20.462], [9.665, 7.922, 18.154], [6.211, 6.117, 21.131], [6.349, 0.31, 21.173], [4.59, 4.141, 21.827], [6.69, 8.092, 15.323], [3.477, 6.585, 23.352], [2.98, 4.23, 20.504], [2.526, 6.543, 17.821], [7.459, 7.41, 13.536], [8.512, 9.311, 22.252], [9.856, 0.846, 21.696], [3.703, 5.357, 15.232], [8.868, 2.441, 23.93], [8.847, 10.084, 19.198], [1.804, 5.68, 21.318], [4.424, 1.331, 22.377], [7.54, 3.226, 18.256], [2.438, 9.728, 17.25], [8.146, 0.97, 22.811], [7.753, 0.841, 11.718], [10.154, 9.341, 21.025], [8.27, 4.097, 23.026], [8.443, 5.911, 14.709], [10.014, 9.671, 16.976], [9.139, 2.351, 19.321], [2.427, 7.713, 22.108], [1.422, 9.644, 21.857], [4.186, 5.373, 17.217], [1.059, 5.118, 17.685], [7.355, 1.438, 14.646], [5.117, 10.165, 14.188], [7.094, 3.984, 14.796], [8.832, 2.488, 16.885], [1.126, 1.404, 16.744], [7.715, 4.871, 19.368], [4.952, 2.704, 14.522], [5.569, 1.09, 15.575], [3.696, 0.934, 11.43], [0.48, 8.381, 14.454], [6.276, 2.482, 16.757], [2.45, 3.172, 14.998], [8.785, 0.769, 13.169]]}, "structure_after_r2SCAN": {"cell_angstrom": [10.5, 10.5, 29.0], "elements": "Si O O Si Si Si Si O O Si Si O Si O O O O O O Si O O Si O O O O Si O Si O Si O O O O O O Si O O O Si O Si O Si Si O Si O Si Si O O Si O O O O O O O Si O Si O O O O O O O O O O Hf O O O O O O Hf Hf O Hf Hf Hf Hf O Hf O O Hf Hf Hf O O O O O O Hf Hf O O O O O O O Hf O O Hf O O O O O Hf O Hf O O O O O O O Hf O Hf O Hf Hf O O O Hf O Hf Hf O O Nd O O O O U O O O Nd U", "tags": "1110011111001010100011011001101010001010101110000111001010011011011101011112112112111111121112112111212211211121221112212111221212211211211122111111111111111", "positions_angstrom": [[0.716, 0.056, 10.698], [5.184, 5.166, 10.305], [6.191, 7.426, 11.886], [3.596, 3.694, 6.41], [5.059, 10.08, 8.23], [6.285, 8.432, 16.837], [4.28, 6.387, 14.063], [10.085, 0.848, 14.419], [2.666, 4.152, 17.386], [1.974, 6.198, 12.284], [6.963, 6.134, 7.997], [6.933, 4.547, 8.288], [0.128, 8.431, 12.816], [4.485, 0.013, 5.019], [3.598, 1.708, 16.447], [4.47, 0.942, 7.533], [1.166, 1.578, 11.003], [0.477, 1.61, 7.677], [4.698, 9.013, 7.082], [1.615, 8.083, 6.868], [3.849, 9.038, 12.166], [10.302, 5.879, 9.114], [4.222, 6.594, 6.362], [10.197, 4.361, 11.19], [8.049, 3.307, 10.45], [10.227, 4.294, 7.019], [6.672, 10.283, 8.396], [3.544, 9.959, 10.894], [2.348, 2.801, 12.935], [5.058, 1.201, 6.016], [8.562, 3.368, 13.041], [3.952, 9.093, 5.618], [10.109, 10.506, 9.534], [4.401, 7.62, 5.082], [2.312, 8.982, 5.659], [0.42, 6.954, 6.796], [1.152, 5.548, 13.528], [8.428, 6.353, 7.294], [4.506, 3.808, 9.559], [5.656, 6.439, 7.105], [3.543, 6.08, 12.662], [4.059, 3.789, 7.957], [2.635, 2.215, 11.504], [3.313, 3.299, 10.507], [7.153, 3.197, 9.152], [4.502, 2.638, 5.566], [7.608, 0.792, 7.497], [0.862, 3.185, 7.494], [8.03, 2.126, 8.369], [6.376, 6.222, 10.828], [-0.062, 7.194, 16.68], [0.688, 4.839, 9.989], [9.959, 5.845, 7.535], [2.048, 3.235, 6.394], [1.437, 7.739, 12.175], [10.395, 0.1, 7.93], [6.923, 6.877, 9.432], [1.39, 3.783, 8.92], [3.802, 5.15, 5.761], [4.497, 9.639, 9.651], [2.03, 9.706, 10.348], [8.996, 0.065, 7.068], [-0.05, 9.871, 12.017], [3.741, 9.363, 13.744], [0.916, 9.347, 7.669], [8.648, 4.168, 11.633], [5.687, 2.687, 9.579], [7.621, 5.454, 11.682], [6.688, 1.162, 6.181], [1.857, 5.59, 10.794], [2.917, 7.122, 7.277], [9.425, 7.344, 12.838], [3.12, 10.66, 19.642], [0.771, 1.405, 19.228], [10.127, 6.335, 18.966], [6.544, 0.634, 23.966], [10.281, 6.404, 14.815], [5.839, 5.983, 14.054], [8.474, 6.411, 22.326], [1.065, 4.179, 19.407], [3.925, 7.927, 14.482], [9.738, 4.37, 21.585], [4.286, 5.493, 19.322], [9.755, 1.44, 17.745], [6.706, 10.544, 19.246], [6.027, 5.108, 17.336], [2.555, 1.549, 18.175], [6.156, 6.516, 19.128], [-0.04, 2.822, 20.626], [5.072, 6.211, 22.836], [6.1, 10.047, 17.297], [5.322, 2.711, 21.027], [6.348, 8.721, 19.952], [3.384, 9.802, 22.794], [2.54, 8.714, 18.74], [10.117, 6.299, 21.003], [7.411, 7.989, 21.62], [3.604, 2.671, 19.795], [2.426, 10.152, 14.238], [7.52, 7.801, 17.755], [6.456, 5.212, 23.81], [4.995, 7.622, 17.515], [0.176, 7.912, 22.09], [5.304, 10.253, 22.776], [0.965, 10.259, 15.602], [8.916, 8.004, 20.213], [7.218, 3.077, 21.876], [8.074, 9.46, 13.475], [6.287, 2.162, 19.232], [0.654, 8.91, 19.298], [1.796, 2.874, 21.711], [0.414, 4.779, 15.904], [2.548, 0.946, 21.538], [5.87, 8.281, 22.946], [3.283, 8.082, 20.441], [9.513, 8.231, 18.132], [6.059, 6.467, 21.121], [6.19, 0.666, 21.158], [4.43, 4.498, 21.812], [6.608, 8.265, 15.305], [3.318, 6.942, 23.338], [2.787, 4.539, 20.563], [2.392, 6.836, 17.816], [7.373, 7.502, 13.548], [8.353, 9.668, 22.237], [9.697, 1.202, 21.681], [3.601, 5.495, 15.255], [8.709, 2.798, 23.915], [8.658, 10.439, 19.135], [1.645, 6.037, 21.303], [4.264, 1.688, 22.362], [7.368, 3.556, 18.224], [2.288, 10.045, 17.218], [7.986, 1.327, 22.796], [7.492, 0.936, 11.765], [9.994, 9.688, 21.02], [8.11, 4.454, 23.011], [8.369, 6.029, 14.736], [9.893, 9.963, 16.945], [8.99, 2.693, 19.249], [2.268, 8.07, 22.094], [1.263, 10.001, 21.842], [4.042, 5.59, 17.265], [0.917, 5.434, 17.715], [7.238, 1.538, 14.634], [4.98, 10.331, 14.174], [7.08, 4.056, 14.797], [8.681, 2.886, 16.804], [0.964, 1.705, 16.626], [7.558, 5.172, 19.384], [4.922, 2.936, 14.462], [5.405, 1.304, 15.518], [3.672, 0.968, 11.428], [0.352, 8.538, 14.451], [6.175, 2.646, 16.712], [2.287, 3.505, 14.999], [8.644, 0.867, 13.11]]}, "notes_on_the_results": {"known_limit": "Where our DFT code holds a lanthanide's 4f shell in the core, it uses pslibrary's PAW files with an added f projector. That projector was set by agreement with VASP, so a repeat in VASP isn't wholly independent. "}, "run_times": ["melt and quench of 2 cells with the learned potential PET-MAD, 64 runs (157 atoms): 1,991 to 5,179 s each on 4 vCPUs (AMD EPYC, Intel Xeon).", "r²SCAN relaxation in our DFT code, 126 runs (157 atoms): 367 to 2,082 s each on 16 vCPUs (AMD EPYC, Intel Xeon).", "HSE06 single point in our DFT code, 4 runs (157 atoms): 545 to 947 s each on 16 vCPUs (AMD EPYC)."]}